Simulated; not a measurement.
{"formula": "Na2CdGe2Se6", "space_group": "Cc", "property": "an insulator's band gap by Slater's half-occupation idea, a semilocal stand-in for GW", "method": {"name": "the DFT-1/2 method, starting from the crystal as relaxed in r²SCAN+rVV10", "program": "VASP 6.6.1; Quantum ESPRESSO 7.5 for the free atoms' tabulated potentials", "run_in": "PBEsol-1/2", "in_general": "Ferreira, Marques and Teles's method (2008) adds to PBEsol the change in an atom's potential on losing half an electron, cut off to give the widest gap. It is self-consistent, without spin–orbit coupling. Against Tran and Blaha's measured gaps (2017), ours average 0.3 eV too wide for 32 semiconductors (at worst 1.0), and too narrow for five wide-gap oxides (0.5), seven wide-gap halides (1.0), and copper(I) oxide and halides (0.9). Quantum ESPRESSO's atomic code gives that change in the potential, and VASP the levels. Our own scripts trim the change, add it to the PAW data, choose the shells and radii, and find the band edges.", "caveats": ["Its base functional and its rule for d shells were kept here partly because the alternatives overshot measured gaps further, and this crystal may have been among those compared."]}, "caution": "Some of these results are doubtful; see the notes after them.", "structure": {"cell": {"a": 7.542, "b": 13.22, "c": 12.11, "beta": 98.49}, "sites": [["Na", "4a", 0, 0.0042, 0], ["Na", "4a", 0.1095, 0.3009, 0.633], ["Cd", "4a", 0.1692, 0.2515, 0.2906], ["Ge", "4a", 0.0483, 0.3599, 0.0106], ["Ge", "4a", 0.3589, 0.0228, 0.7623], ["Se", "4a", 0.0892, 0.0581, 0.2732], ["Se", "4a", 0.1279, 0.4333, 0.8438], ["Se", "4a", 0.3158, 0.3449, 0.1322], ["Se", "4a", 0.3433, 0.1884, 0.8182], ["Se", "4a", 0.3755, 0.2865, 0.4835], ["Se", "4a", 0.3898, 0.0034, 0.0697]], "relaxed_in": "r²SCAN+rVV10", "starting_structure": "a measured one from the Crystallography Open Database"}, "values": {"band_gap_in_PBEsol-1/2_in_eV": 2.2, "excess_of_the_least_direct_gap_over_the_band_gap_in_PBEsol-1/2_in_eV": 0}, "notes_on_the_results": {"notes": ["Band gap in PBEsol-1/2, by VASP, on the structure that r²SCAN+rVV10 gave: 2.20 eV, direct, at Γ.", "In plain PBEsol, the valence top's projection on the atoms' orbitals is 90% Se p. Half an electron was taken from Se 4p.", "The radius was scanned on a coarser k-mesh, where plain PBEsol gives a gap of 1.44 eV. With Se 4p's potential cut off at 1.66, 1.94 and 2.27 Å, the gap is 2.08, 2.20 and 2.04 eV, so 1.92 Å was taken, at the peak of a curve through those.", "With the correction, the projection is 89% Se p at the valence top, and 46% Se p and 36% Ge s at the conduction bottom. Both edges have much Se p in them. The correction lowers all of a shell's orbitals alike, so the method is unreliable for such a gap.", "Band gap in r²SCAN+rVV10 itself, by our DFT code in the ground state: 1.91 eV, direct, at Γ."], "on_the_method": {"caveats": ["With the correction, the projection is 89% Se p at the valence top, and 46% Se p and 36% Ge s at the conduction bottom. Both edges have much Se p in them. The correction lowers all of a shell's orbitals alike, so the method is unreliable for such a gap."]}}, "run_times": {"this_calculation": ["VASP, PBEsol-1/2 ground state and band-edge search, with the coarser runs that choose the correction (22 atoms, 18 k-points): 11 min on 16 vCPUs (AMD EPYC)."]}}